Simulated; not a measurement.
{"formula": "CaPd3B", "space_group": "Cmcm", "property": "orbital make-up of the electronic states", "method": {"name": "r²SCAN, with Löwdin's projections of the states", "program": "our DFT code", "known_error": "In our tests on 61 crystals, our DFT code and VASP agreed within 0.05 eV on a centre and 1 point on a share nine times in ten, but another choice of orbitals often changes a share by 10 to 60% of itself, and typically moves a centre by 0.1 eV, or by 0.3 for an early metal's d and 0.7 for a metal's p."}, "notes": ["Our DFT code projects the states on free atoms' orbitals, made orthogonal by Löwdin's method, and our own script averages over energy, so counts and shares are approximate.", "A shell's centre is the mean energy of the middle 80% of its filled states, over all its element's atoms, and its marks are the means around their 10% and 90% points. Its count includes its share of the bonds, so a formally empty shell has one too.", "Energies are from the Fermi level, and states are counted down to −12 eV, or −17 for B 2p. A shell may have gaps between its marks, so its centre is a mean and needn't be a level. Weight in a distant band can pull a mark far out, and the centre too.", "Densities of states are of both spins, and are converged to about 5%, except beside narrow peaks and in dips. Those at the Fermi level are averaged over about 0.1 eV, so beside a steep edge they take in its tail.", "The rest of the states lies in shells that aren't named, such as most elements' outer s, or in no orbital, as between the atoms. Most metals' empty p shells aren't projected on, so their neighbours' counts and shares take in part of that weight.", "The empty d shell of Ca is projected on for the shares, and not for the counts.", "The d shell of Ca is wide enough to take in part of the neighbours' states, so its weight at the Fermi level can be too high."], "values": {"filled_shells": {"Pd 4d": {"electrons_per_atom": 9.3, "centre_eV": -3.5, "lower_mark_eV": -5.4, "upper_mark_eV": -2.1}, "B 2p": {"electrons_per_atom": 2.6, "centre_eV": -4.27, "lower_mark_eV": -6.4, "upper_mark_eV": -0.6}}, "states_at_the_fermi_level_per_eV_per_atom": 0.49, "mean_states_per_eV_per_atom_in_ranges_from_the_fermi_level": {"−1.5 to 0 eV": 0.21, "−0.3 to 0 eV": 0.46, "0 to 0.3 eV": 0.49, "0 to 1.5 eV": 0.4}, "shares_at_the_fermi_level_percent": {"Pd 4d": 38, "B 2p": 27, "Ca 3d": 7, "the rest": 28}, "states_at_the_fermi_level_per_eV_per_atom_of_its_element": {"Ca 3d": 0.16, "Pd 4d": 0.31, "B 2p": 0.66}}, "structure": {"cell": {"a": 5.887, "b": 6.229, "c": 8.526}, "sites": [["Ca", "4c", 0, 0.4819, 0.25], ["Pd", "4c", 0, 0.9601, 0.25], ["Pd", "8d", 0.25, 0.25, 0], ["B", "4a", 0, 0, 0]], "relaxed_in": "r²SCAN", "starting_structure": "a calculated one from the Alexandria database"}, "ground_state": {"method": "r²SCAN", "program": "our DFT code", "energy_above_hull_meV_per_atom": 87, "magnetic_order": "none"}, "notes_on_the_results": {"notes": ["Within 1.5 eV of the Fermi level the density of states, per eV and atom and averaged over about 0.1 eV, is highest (0.51) at +0.05 eV. It stays above half of that from −0.42 to +1.43 eV. Within 1.5 eV of the Fermi level it is lowest (0.084) at −0.80 eV."]}, "run_times": {"this_property": ["Our DFT code, r²SCAN single point with density of states, 2 runs (10 atoms, 256 k-points, 1,800-point k-mesh for the density of states): 27 to 30 s each on 16 vCPUs (Intel Xeon).", "Of these, the runs added for the analysis of the shells (methods run: r²SCAN) used 8.0 vCPU-minutes.", "Of these, the runs added for the analysis of the Fermi level (methods run: r²SCAN) used 7.2 vCPU-minutes.", "A calculation may also rest on runs that weren't added for it."]}}